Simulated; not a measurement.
{"formula": "GeF4", "space_group": "I4/mmm", "property": "spin–orbit splittings at the band edges", "method": {"name": "r²SCAN with spin–orbit coupling", "program": "dft", "known_error": "In our tests on 11 semiconductors with no atom heavier than tellurium, r²SCAN's split-off energies were typically 5% under the measured ones (in Carrier and Wei, arXiv:cond-mat/0403409), while its gaps are usually too narrow, and its spin splittings have had only one test against measurement (Sakano et al., arXiv:1205.3005)."}, "notes": ["The bands, and so the gap, were made self-consistent with spin–orbit coupling, with no atom moved.", "The crystal has an inversion, which with time reversal keeps every level twofold, so no band's spins are split.", "Coordinates of k are in the reciprocal axes of the conventional cell.", "The remaining notes are on the crystal's structure and ground state.", "The gap of a halide in r²SCAN+rVV10 is typically 25 to 35% too narrow, by our tests."], "structure": {"cell": {"a": 3.763, "c": 7.856}, "sites": [["Ge", "2a", 0, 0, 0], ["F", "4c", 0, 0.5, 0], ["F", "4e", 0, 0, 0.2158]], "relaxed_in": "r²SCAN+rVV10", "starting_structure": "a calculated one from the Alexandria database"}, "values": {"r²SCAN_gap_without_the_coupling_eV": 4.9, "r²SCAN_gap_with_the_coupling_eV": 4.9, "valence_top_at": "zone-boundary point k = (0.5, 0.5, 0)", "conduction_bottom_at": "Γ", "valence_spin_splitting_meV": 0, "valence_spin_splitting_coefficient_α_eV_Å": 0, "conduction_spin_splitting_meV": 0, "conduction_spin_splitting_coefficient_α_eV_Å": 0}, "ground_state": {"method": "r²SCAN+rVV10", "program": "dft", "energy_above_hull_meV_per_atom": 18, "magnetic_order": "none"}, "notes_on_the_results": {"notes": ["Without the coupling, neither edge is a threefold level that lies clear of the other bands, so no split-off energy is given.", "The remaining notes are on the crystal's structure and ground state.", "The crystal lies 18 meV per atom above another structure of this formula, one from our own calculations in space group Cmce."]}, "run_times": {"this_property": ["r²SCAN single point, 2 runs (5 atoms): 7 s (147 k-points) and 10 s (800 k-points) on 4 vCPUs (Intel Xeon).", "r²SCAN single point with band energies, 3 runs (5 atoms, 147 k-points): from 3 s (bands at 17 k-points) to 11 s (bands at 112 k-points) on 4 vCPUs (Intel Xeon), summing to 18 s.", "r²SCAN+SOC single point with band energies (5 atoms, 147 k-points, with a search for the band edges over many further k-points): 9 s on 4 vCPUs (Intel Xeon).", "Together these used 2.9 vCPU-minutes."]}}